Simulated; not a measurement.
{"formula": "KNaS", "space_group": "Pnma", "property": "point defect", "of": {"defect": "Cl on S's site"}, "method": {"name": "DD-RSH-CAM supercell at one k-point, with the atoms held where r²SCAN left them after a search in PBEsol, and corrected for its size", "program": "VASP 6.6.1, with our DFT code for the band gap and the permittivities, and pydefect 0.10.1 for the correction", "known_error": "Seventeen donors' levels were 0.19 eV from measured ones on average, but the six deeper than 0.1 eV were 0.4 off and the worst 1.7."}, "notes": ["Charges from +1 to −1 were calculated, in a supercell of 48 atoms whose images lie 11.4 Å apart. There, at one mean-value k-point, away from Γ, VASP relaxed ten defect structures with PBEsol, and then, with r²SCAN, the best at each charge that the defect held. A relaxation stops, often at its first step in the second functional, once it is predicted to gain under 4 meV more in the first or 8 meV in the second, and that gain is counted. One that runs out of steps may have up to 50 meV left. The size correction (after Kumagai and Oba) uses a static permittivity of 7.4 to 8.1 by axis.", "The remaining notes are on the crystal's structure and ground state.", "The gap in r²SCAN is typically 20 to 30% too narrow, by our tests."], "caution": "Some of these results are doubtful; see the notes after them.", "structure": {"cell": {"a": 7.783, "b": 4.632, "c": 8.297}, "sites": [["K", "4c", 0.0121, 0.25, 0.1845], ["Na", "4c", 0.146, 0.25, 0.5757], ["S", "4c", 0.282, 0.25, 0.8953]], "relaxed_in": "r²SCAN", "starting_structure": "a calculated one from the Materials Project"}, "values": {"stable_charges": null, "transition_levels": null}, "ground_state": {"method": "r²SCAN", "program": "our DFT code", "energy_above_hull_meV_per_atom": 0, "magnetic_order": "none"}, "notes_on_the_results": {"notes": ["VASP then ran DD-RSH-CAM on two of the defect's structures and on the perfect cell, with the atoms held. Those are the states that were stable in r²SCAN or might become so, and the hybrid hasn't tested any other charge. The valence-band top is the perfect cell's highest level, moved by r²SCAN's step from its k-point to the true top, and the gap of 4.9 eV is DD-RSH-CAM's by our DFT code. DD-RSH-CAM's share of exact exchange falls from 100% at short range to 30% at long range, which is the inverse of the crystal's electronic permittivity, and is half way between at 0.4 Å.", "Its levels in DD-RSH-CAM aren't settled, since at a charge of 0 a carrier has a wide orbital, which in so small a cell gains up to 0.5 eV too much by exchange with itself.", "Counting from the valence-band top, the study from r²SCAN's energies, in HSE06's gap of 3.6 eV, has (+1/0) shallow, about 0.073 eV from the conduction-band bottom by a hydrogen-like model.", "These further numbers aren't settled. By DD-RSH-CAM's own states, at +1 and 0, (+1/0) lies 0.22 eV below the conduction-band bottom. The energy of so spread an electron depends on the cell. At its one k-point, the perfect crystal's lowest empty level lies 0.69 eV above the conduction-band bottom, and the electron gains up to 0.50 eV by exchange with itself."]}, "run_times": {"this_property": ["Our DFT code, r²SCAN DFPT permittivity and Born charges with their ground state (12 atoms, 45 k-points, further k-points of its own for the field's response): 12 s on 16 vCPUs (AMD EPYC).", "Our DFT code, RPA@r²SCAN dielectric matrix at one q-point with its ground state (12 atoms, 2 k-points, 1,248 empty bands, 150 eV screening cutoff): 36 s on 16 vCPUs (Intel Xeon).", "Our DFT code, DD-RSH-CAM single point (12 atoms, 16 k-points): 50 s on 16 vCPUs (Intel Xeon).", "Our DFT code, r²SCAN single point (12 atoms, 45 k-points): 6 s on 4 vCPUs (Intel Xeon Platinum 8488C).", "Our DFT code, HSE06 single point (12 atoms, 16 k-points): 25 s on 16 vCPUs (Intel Xeon).", "Our DFT code, r²SCAN single point with band energies (12 atoms, 72 k-points, bands at 4 k-points): 12 s on 4 vCPUs (Intel Xeon).", "Our DFT code, r²SCAN DFPT Γ-point phonons, permittivity and Born charges with their ground state (12 atoms, 45 k-points, further k-points of its own for the field's response): 42 s on 4 vCPUs (AMD EPYC 9R45).", "pydefect, finite-size charge corrections, 10 runs: 2 to 3 s each on 4 vCPUs (AMD EPYC), summing to 21 s.", "Its runs, timed or not, include those on the perfect crystal, and the semilocal search for the defect's structures."]}}